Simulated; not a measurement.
{"formula": "URu2Si2", "space_group": "I4/mmm", "property": "the optical frequencies, with the atoms that move in each", "method": {"name": "lattice dynamics at Γ, starting from the crystal as relaxed in revPBE", "program": "our DFT code", "run_in": "revPBE", "as_run": ["Our DFT code calculated the vibrations at Γ by perturbation theory in revPBE, for the relaxed crystal, in its magnetic order and averaged over that order's domains."], "in_general": "The harmonic frequencies at the zone centre of the primitive cell are calculated in the ground state's own method and magnetic order, for a metal or an insulator. They leave out the longitudinal shift, anharmonicity and the rest of the zone, so they can't show that a crystal is stable. Against 15 or more crystals' measurements, r²SCAN's and HSE06's highest frequency was typically 2 or 3% off, more if soft. Our DFT code gives the force constants, or VASP the forces on displaced atoms, from which our own scripts take them. The scripts impose the crystal's symmetry and the acoustic sum rule, and find the modes."}, "notes": ["Our DFT code calculated the vibrations at Γ by perturbation theory in revPBE, for the relaxed crystal, in its magnetic order and averaged over that order's domains."], "values": {"lowest_optical_vibration_at_Γ_in_cm⁻¹": 98, "highest_vibration_at_Γ_without_the_longitudinal_shift_in_cm⁻¹": 429}, "structure": {"cell": {"a": 4.169, "c": 9.61}, "sites": [["U", "2a", 0, 0, 0], ["Ru", "4d", 0, 0.5, 0.25], ["Si", "4e", 0, 0, 0.373]], "relaxed_in": "revPBE", "starting_structure": "a measured one from the Crystallography Open Database"}, "notes_on_the_results": {"notes": ["Optical vibrations at Γ in cm⁻¹, each with the element that has the largest share of its kinetic energy: 98 (52% U), 107 (×2, 52% U), 152 (100% Ru), 202 (×2, 76% Ru), 325 (82% Si), 359 (×2, 83% Si), 374 (×2, 76% Si), 429 (100% Si).", "Each element's frequency in cm⁻¹, if one of its atoms moved in every primitive cell, all in step, with the other atoms held, as a root mean square over sites and directions: U 78, Ru 195 and Si 346. The root mean square of all the frequencies at Γ, with the three acoustic ones as zero, is 254 cm⁻¹."]}, "run_times": {"this_calculation": ["Our DFT code, revPBE DFPT Γ-point phonons with their ground state (10 atoms, 576 k-points, spin-polarised): 15 min on 16 vCPUs (AMD EPYC)."]}}